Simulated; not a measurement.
{"formula": "Ba2GeAs2", "space_group": "P2_1/c", "property": "point defect", "of": {"defect": "O on As's site", "site": ["As", "4e", 0.2363, 0.6003, 0.6637]}, "method": {"name": "r²SCAN+rVV10 supercell at one k-point, searched from several starting structures in PBEsol, corrected for its size, and set against HSE06's band edges", "program": "VASP 6.6.1, with our DFT code for the band edges and the permittivity, and pydefect 0.10.1 for the correction"}, "notes": ["Charges from +3 to −1 were calculated, in a supercell of 60 atoms whose images lie 9.7 Å apart. There, at one mean-value k-point, away from Γ, VASP relaxed 16 defect structures with PBEsol, and then, with r²SCAN+rVV10, the best at each charge that the defect held. A relaxation stops, often at its first step in the second functional, once it is predicted to gain under 4 meV more in the first or 8 meV in the second, and that gain is counted. One that runs out of steps may have up to 50 meV left. The size correction (after Kumagai and Oba) uses a static permittivity of 14.9 to 18.9 by axis. Of two sites it is on the one that is lowest at a charge of +1, by 0.04 eV in PBEsol. Its other charges were started only there, and on another site its levels may differ.", "O₂ is taken as no richer than at 1000 K and 1 bar, and all else is at 0 K.", "Only the nearest neighbours are listed, so longer bonds may be left out."], "caution": "The crystal's structure or ground state is in some doubt; see the notes after the results.", "structure": {"cell": {"a": 8.743, "b": 9.69, "c": 7.662, "beta": 106.04}, "sites": [["Ba", "4e", 0.0034, 0.1418, 0.2577], ["Ba", "4e", 0.4824, 0.6625, 0.1022], ["Ge", "4e", 0.3604, 0.0318, 0.9756], ["As", "4e", 0.2363, 0.6003, 0.6637], ["As", "4e", 0.2436, 0.099, 0.6671]], "relaxed_in": "r²SCAN+rVV10", "starting_structure": "a calculated one from the Materials Project"}, "values": {"host_band_gap_eV": 0.91, "stable_charges": [1, -1], "transition_levels": [{"charges": "+1/-1", "above_valence_band_eV": 0.4, "below_conduction_band_eV": 0.52}], "formation_energy_with_fermi_level_at_valence_band_top_eV": {"+1": 1.03, "0": 1.6, "-1": 1.82}, "formation_energy_with_fermi_level_in_mid_gap_eV": 1.37, "growth_for_these_energies": {"favours_the_defect": "most", "chemical_potentials_from_elements_at_0_K_eV": {"O": -4.06, "As": -1.08}, "in_equilibrium_with": ["solid BaGe₂ from the Materials Project", "solid Ba₃As₂O (structure by analogy)", "solid Ba₃GeO₅ from the Materials Project"]}, "capture_of_a_carrier": {"charge_before": 0, "captures": "hole", "zero_phonon_line_eV": 0.57, "relaxation_energy_eV": 0.24, "mean_phonon_energy_meV": 19, "huang_rhys_factor": 12.1, "classical_barrier_to_nonradiative_capture_eV": 0.12, "emission_peak_if_radiative_eV": 0.33, "emission_width_at_300_K_eV": 0.27}}, "ground_state": {"method": "r²SCAN+rVV10", "program": "our DFT code", "energy_above_hull_meV_per_atom": 0, "magnetic_order": "none"}, "notes_on_the_results": {"notes": ["Aligned by the mean electrostatic potential, HSE06's valence-band top lies 0.15 eV below r²SCAN+rVV10's, and its conduction-band bottom 0.10 eV above r²SCAN+rVV10's, whose gap is 0.66 eV with the supercell's settings. Unless it is said below, a deep level stays put while those edges move, so its depth changes by that edge's shift.", "The level (+1/−1) takes more than one electron at once (negative U), and there the charge 0 lies 0.17 eV higher.", "At a charge of +1, it has 1 Ge at 1.85 Å, where As had 1 Ge at 2.40 Å, and lies 0.8 Å off the site. At a charge of −1, it has 4 Ba at 2.54 to 2.68 Å, where As had 1 Ge at 2.40 Å (of which 1 Ge is now 3.53 Å away), and lies 1.1 Å off the site, and one Ba atom has moved 1.1 Å towards the defect's site.", "At a charge of 0 the defect can capture a hole from the valence-band top, which frees 0.57 eV. The atoms then move, by 6.3 amu^½ Å in mass-weighted distance, and give 0.24 eV to phonons, so the emission peaks at 0.33 eV. Of that relaxation, 0.02 eV is the correction for the cell's size, mostly for the ions' polarisation beyond it. The motion and its forces are only those within the cell. By the forces that set off that motion, the phonons' mean energy is 19 meV, and so the Huang–Rhys factor is 12. That makes the band 0.16 eV wide at half its height in the cold, and 0.27 eV at 300 K. The two states' parabolas cross 0.12 eV up, which is the classical barrier to capture without light. Any error in HSE06's gap passes into these energies. This capture is at the level (+1/0), 0.57 eV above the valence-band top and 0.34 eV below the conduction-band bottom. That isn't among the levels above, since the state at a charge of 0 misses being stable by 0.17 eV where it comes nearest. In that state, with one unpaired electron, it has 1 Ge at 1.88 Å, where As had 1 Ge at 2.40 Å, and lies 0.9 Å off the site. Stiff modes rule the phonons' mean energy, so the Huang–Rhys factor is a lower bound. In our tests in GaN, this method's emission peaks were 0.15 to 0.9 eV too low.", "The remaining notes are on the crystal's structure and ground state.", "At its size, the gap in r²SCAN+rVV10 is typically 20 to 40% too narrow, by our tests, and can be under half the real one."], "on_the_method": {"known_error": "Twenty donors' levels were 0.15 eV from measured ones on average, but the seven deeper than 0.1 eV were 0.4 off and the worst 1.4; formation energies were 0.5 eV off for Schottky and Frenkel pairs, nearly all in halides, and a like calculation of neutral oxygen vacancies was 0.8 eV off."}}, "run_times": {"this_property": ["Our DFT code, r²SCAN single point (20 atoms, 16 k-points): 16 s on 4 vCPUs (AMD EPYC).", "Our DFT code, r²SCAN single point (20 atoms, 72 k-points): 14 s on 16 vCPUs (AMD EPYC).", "Our DFT code, r²SCAN single point with band energies, 3 runs (20 atoms, 40 k-points): from 13 s (bands at 29 k-points) to 34 s (bands at 99 k-points) on 16 vCPUs (AMD EPYC), summing to 62 s.", "Our DFT code, HSE06 single point with band energies (20 atoms, 24 k-points, bands at 3 k-points): 4.5 min on 32 vCPUs (AMD EPYC).", "Our DFT code, r²SCAN single point with band energies (20 atoms, 36 k-points, bands at 4 k-points): 10 s on 16 vCPUs (Intel Xeon).", "Our DFT code, r²SCAN DFPT Γ-point phonons, permittivity and Born charges with their ground state (20 atoms, 40 k-points, further k-points of its own for the field's response): 3.9 min on 16 vCPUs (AMD EPYC).", "pydefect, finite-size charge corrections, 27 runs: 2 to 4 s each on 4 vCPUs (AMD EPYC), summing to 63 s.", "Its runs, timed or not, include those on the perfect crystal, and any on an element, but not those behind its hull of competing phases."]}}